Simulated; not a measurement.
{"material": "amorphous Ge₂₃As₂₀In₆S₅₁", "nominal_atomic_percent": {"As": 20.0, "Ge": 23.0, "In": 6.0, "S": 51.0}, "how_its_cells_were_made": "A learned potential (a NEP) cooled 6 melts of about 100 atoms (starting temperature 1200 K) at 0.7 K/ps, under 0.3 GPa, and another, PET-MAD, annealed them. VASP, in r²SCAN+rVV10 without spin, then relaxed each glass's atoms and volume at 0 K. The melts were cooled under a load, which was chosen to bring six trial glasses near their measured densities. So fast a quench leaves more disorder than a real glass has, and the composition may really crystallise or unmix.", "cell": "Number 5 of 6. One cell's values scatter about the glass's.", "atoms_in_the_cell": {"As": 20, "Ge": 23, "In": 6, "S": 51}, "structure": {"method": "A learned potential's quench, last relaxed in r²SCAN+rVV10 by our DFT code.", "cubic_cell_side_angstrom": 13.61, "positions_angstrom": {"As": [[5.79, 0.36, 11.04], [7.38, 7.43, 9.94], [0.04, 5.36, 0.75], [11.45, 12.9, 5.82], [1.79, 6.83, 13.47], [9.33, 6.29, 10.99], [4.76, 8.0, 1.51], [10.79, 2.69, 10.27], [7.76, 1.73, 10.4], [5.82, 5.44, 9.96], [10.19, 9.27, 0.32], [6.99, 2.36, 8.05], [9.36, 8.05, 4.64], [4.96, 9.87, 3.14], [0.54, 0.66, 12.47], [10.6, 5.0, 9.27], [10.88, 3.24, 12.68], [2.4, 7.7, 2.09], [7.41, 8.38, 6.21], [13.02, 5.14, 10.11]], "Ge": [[6.8, 13.27, 1.86], [8.0, 3.14, 2.06], [4.98, 6.71, 3.77], [12.4, 12.67, 11.75], [1.17, 13.43, 1.09], [8.65, 1.48, 4.97], [3.01, 9.13, 9.78], [12.61, 7.64, 2.14], [13.35, 0.17, 4.37], [12.22, 5.37, 12.41], [13.41, 10.36, 9.84], [8.77, 4.45, 12.6], [3.13, 3.77, 7.08], [2.06, 11.21, 12.5], [12.68, 9.11, 5.46], [4.23, 6.73, 8.65], [9.35, 12.4, 10.04], [2.54, 0.61, 6.26], [4.98, 1.11, 8.7], [3.63, 5.29, 12.96], [2.73, 2.9, 0.67], [7.83, 4.77, 5.75], [13.01, 2.62, 7.0]], "In": [[10.27, 9.51, 7.99], [7.33, 11.15, 13.24], [8.07, 11.46, 4.38], [1.06, 6.17, 5.19], [11.31, 7.94, 11.91], [11.03, 3.96, 4.06]], "S": [[7.0, 3.37, 11.71], [8.86, 5.98, 4.0], [7.84, 5.09, 0.93], [0.98, 8.39, 6.22], [12.47, 6.01, 3.96], [0.66, 3.25, 1.32], [2.2, 13.16, 11.44], [4.14, 8.63, 4.83], [13.06, 2.87, 10.0], [6.95, 3.22, 4.08], [4.21, 5.7, 6.62], [2.65, 5.74, 3.36], [12.27, 10.93, 6.81], [12.48, 12.36, 9.53], [8.11, 8.83, 13.18], [11.05, 7.73, 6.33], [10.34, 12.92, 12.28], [6.73, 1.69, 0.92], [0.83, 0.89, 7.61], [5.32, 12.1, 0.67], [4.78, 8.93, 8.47], [9.54, 10.09, 10.23], [13.47, 10.48, 12.14], [10.38, 12.32, 4.01], [4.15, 13.11, 7.35], [6.95, 12.0, 10.78], [6.44, 13.3, 4.06], [12.48, 8.41, 9.47], [9.81, 3.44, 6.15], [5.25, 6.45, 11.92], [1.76, 10.71, 8.88], [3.09, 0.9, 1.56], [3.55, 9.69, 11.91], [2.82, 3.38, 12.07], [10.14, 2.57, 2.23], [7.25, 9.42, 3.28], [1.82, 12.93, 4.58], [8.72, 12.32, 1.37], [12.38, 9.69, 3.42], [13.28, 2.42, 4.57], [1.9, 11.29, 1.08], [2.22, 7.06, 9.63], [4.41, 4.27, 1.2], [8.11, 10.48, 6.8], [10.37, 7.37, 1.51], [3.48, 2.45, 5.34], [12.86, 13.45, 2.19], [8.44, 7.2, 7.94], [1.0, 4.53, 7.14], [7.93, 0.61, 7.06], [3.47, 2.82, 9.06]]}}, "density": {"method": "The volume that VASP's r²SCAN+rVV10 gave after the learned potential's quench.", "known_error": "It was about 4% under the measured density in 32 chalcogenide glasses and films.", "g_per_cm3": 3.62}, "thermal_conductivity": {"method": "Calculated by the harmonic theory of Allen and Feldman, in r²SCAN+rVV10 without spin, by our plane-wave PAW DFT code. That relaxed the cell's atoms again at its volume, to 0.003 eV/Å, and found its force constants by perturbation theory, at 300 eV and Γ. They were interpolated to 4×4×4 wavevectors, with the long-ranged forces of the Born charges. A mode's diffusivity sums its couplings to the others by the heat flux, and we gave that sum's delta function a Gaussian's standard deviation of 0.57 meV, which is four spacings of the lower half of the modes. The modes have Bose–Einstein statistics, and the structure is frozen at every temperature. Anharmonicity, the long free paths of sound waves, any electrons' heat and a film's interfaces are left out.", "known_error": "It usually reads low, and it failed its check on changes. For about 35 chalcogenide glasses and films at room temperature, it gave a median of about 0.75 of the measured value, and 0.6 to 1.15 for eight in ten. Most bulk selenides read about 0.7, as did Ge₂Sb₂Te₅, the best-measured film, while one laboratory's films and two Te-rich glasses mostly read high. It followed the changes among bulk Ge–Ga–Se glasses, but among like tellurides it did worse than assuming none. Other temperatures are unchecked, and many such glasses soften or crystallise below 600 K.", "at_300_k_w_per_m_k": 0.208, "along_x_y_and_z_at_300_k_w_per_m_k": [0.196, 0.222, 0.206], "by_temperature_w_per_m_k": {"100 K": 0.174, "150 K": 0.191, "200 K": 0.2, "250 K": 0.205, "300 K": 0.208, "400 K": 0.211, "500 K": 0.213, "600 K": 0.214}}, "dielectric_response": {"method": "Perturbation theory in r²SCAN+rVV10 by our DFT code, on one shifted k-point, with the ions' part from the harmonic modes at Γ. One soft mode can dominate that part in a cell.", "known_error": "These weren't checked against measurements, and defect levels in a quenched cell's gap can inflate them. In 99 chalcogenide cells the electronic constant was a median 6% above that of a method in VASP, and the static one 9%.", "electronic_dielectric_constant": 7.2, "static_dielectric_constant": 13.5, "mean_born_charges_e": {"As": 0.65, "Ge": 2.39, "In": 2.96, "S": -1.68}}, "run_times": ["r²SCAN+rVV10 relaxation, perturbation theory with a field and Allen–Feldman sums in our DFT code (100 atoms): 557 s on 16 vCPUs (AMD EPYC)."]}